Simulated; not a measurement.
{"formula": "K3Tl2RhO6", "space_group": "C2/m", "property": "orbital make-up of the electronic states", "method": {"name": "r²SCAN, with Löwdin's projections of the states", "program": "our DFT code", "known_error": "In our tests on 61 crystals, our DFT code and VASP agreed within 0.05 eV on a centre and 1 point on a share nine times in ten, but another choice of orbitals often changes a share by 10 to 60% of itself, and typically moves a centre by 0.1 eV, or by 0.3 for an early metal's d and 0.7 for a metal's p."}, "notes": ["Our DFT code projects the states on free atoms' orbitals, made orthogonal by Löwdin's method, and our own script averages over energy, so counts and shares are approximate.", "A shell's centre is the mean energy of the middle 80% of its filled states, over all its element's atoms, and its marks are the means around their 10% and 90% points. Its count includes its share of the bonds, so a formally empty shell has one too.", "What a shell has below the lowest energy that is counted, as in the 2s bands of N, O and F, is left out, so its count can be short.", "Energies are from the valence-band top, and states are counted down to −12 eV, or −17 for K 3p and Tl 6s. A shell may have gaps between its marks, so its centre is a mean and needn't be a level. Weight in a distant band can pull a mark far out, and the centre too.", "The shares of the highest filled and the lowest empty state are means over any states that are degenerate with them. Those within 0.3 eV can differ, since a flatter band nearby can outweigh that state.", "The rest of the states lies in shells that aren't named, such as most elements' outer s, or in no orbital, as between the atoms. At the lowest empty state it is so large that the named shells are a poor description. Most metals' empty p shells aren't projected on, so their neighbours' counts and shares take in part of that weight.", "These states are calculated without spin–orbit coupling, which would split Tl 6p."], "caution": "The crystal's structure or ground state is in some doubt; see the notes after the results.", "values": {"filled_shells": {"K 3p": {"electrons_per_atom": 5.9, "centre_eV": -13.65, "lower_mark_eV": -14.1, "upper_mark_eV": -13.4}, "Tl 6s": {"electrons_per_atom": 1.0, "centre_eV": -5.68, "lower_mark_eV": -6.5, "upper_mark_eV": -1.3}, "Tl 6p": {"electrons_per_atom": 0.7, "centre_eV": -3.77, "lower_mark_eV": -5.4, "upper_mark_eV": -1.4}, "Rh 4d": {"electrons_per_atom": 7.2, "centre_eV": -2.23, "lower_mark_eV": -5.0, "upper_mark_eV": -0.1}, "O 2p": {"electrons_per_atom": 5.0, "centre_eV": -3.05, "lower_mark_eV": -5.4, "upper_mark_eV": -1.4}}, "shares_within_0.3_eV_of_the_valence_band_top_percent": {"Rh 4d": 62, "O 2p": 33, "Tl 6p": 2, "the rest": 2}, "shares_within_0.3_eV_of_the_conduction_band_bottom_percent": {"O 2p": 37, "Rh 4d": 15, "Tl 6s": 12, "the rest": 35}, "shares_of_the_highest_filled_state_percent": {"Rh 4d": 58, "O 2p": 39, "Tl 6p": 1, "the rest": 2}, "shares_of_the_lowest_empty_state_percent": {"O 2p": 32, "Rh 4d": 19, "Tl 6s": 9, "the rest": 40}}, "structure": {"cell": {"a": 5.867, "b": 10.154, "c": 6.261, "beta": 108.29}, "sites": [["K", "2a", 0, 0, 0], ["K", "4g", 0, 0.3323, 0], ["Tl", "4h", 0, 0.1666, 0.5], ["Rh", "2d", 0, 0.5, 0.5], ["O", "4i", 0.2648, 0, 0.6852], ["O", "8j", 0.2106, 0.3512, 0.6852]], "relaxed_in": "r²SCAN", "starting_structure": "a calculated one from the Alexandria database"}, "ground_state": {"method": "r²SCAN", "program": "our DFT code", "energy_above_hull_meV_per_atom": 0, "magnetic_order": "none"}, "notes_on_the_results": {"notes": ["The highest energy at which K 3p holds most of the states is −13.28 eV, and the next band begins 2.15 eV above that.", "The remaining notes are on the crystal's structure and ground state.", "In our tests on compounds of Rh, Ir, Pd, Pt or Au with oxygen or a halogen, so narrow a gap in r²SCAN was typically 45 to 65% narrower than HSE06's, which may itself be too wide."]}, "run_times": {"this_property": ["Our DFT code, r²SCAN single point with density of states (12 atoms, 180 k-points, 1,440-point k-mesh for the density of states): 44 s on 16 vCPUs (Intel Xeon)."]}}